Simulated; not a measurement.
{"formula": "Co2Ni", "space_group": "Pnma", "property": "magnetic moments under pressure", "method": {"name": "r²SCAN, from cells of slightly less and more volume with the shape and atoms relaxed, at 0 K", "program": "dft", "known_error": "In our tests of r²SCAN on three strongly magnetic metals, the net moment's fall with pressure was within 12% of the measured one in two of them, but three times too small in YFe₂, and in 29 crystals whose d ln m/d ln V was 1 or more, another meta-GGA found no magnetic order in half, and typically differed by a factor of two in the rest."}, "notes": ["The remaining notes are on the crystal's structure and ground state.", "r²SCAN puts the magnetic metals Cr, Fe and Co too low in energy beside many of their compounds, so one that has been made can seem unstable, most of all where that element is among its competing phases.", "r²SCAN can give a metal moments that are too large, or that the real one lacks, and can choose the wrong order."], "values": {"log_moment_slope_with_log_volume": 0.52, "hydrostatic_bulk_modulus_GPa": 215}, "structure": {"cell": {"a": 4.923, "b": 3.527, "c": 7.378}, "sites": [["Co", "4c", 0.1245, 0.25, 0.0847], ["Co", "4c", 0.1238, 0.25, 0.7532], ["Ni", "4c", 0.1234, 0.25, 0.419]], "relaxed_in": "r²SCAN", "starting_structure": "a calculated one from the Alexandria database"}, "ground_state": {"method": "r²SCAN", "program": "dft", "energy_above_hull_meV_per_atom": 23, "magnetic_order": "ferromagnetic"}, "notes_on_the_results": {"notes": ["With 2% less and more volume (steps of 0.02 in ln V), and the shape and atoms relaxed, in the same magnetic order, the pressure changes by +4.52 and −4.07 GPa, which is a bulk modulus of 215 GPa. Each 1% of volume changes a by 0.32%, b by 0.35% and c by 0.33%.", "The integral of the spin density's size, which is 1.70 μB per atom, changes by −1.01% when squeezed and by +1.07% when stretched, so d ln m/d ln V is 0.52. The net moment changes by −0.041 and +0.045 μB per formula unit.", "The remaining notes are on the crystal's structure and ground state.", "Another structure of this formula, one from Alexandria in space group Cmcm, lies 8 meV per atom below the crystal."]}, "run_times": {"this_property": ["r²SCAN relaxation in a fixed cell, 8 runs (12 atoms, 700 k-points, spin-polarised): from 19 s (1 step) to 58 s (3 steps) on 16 vCPUs, summing to 4.8 min."]}}